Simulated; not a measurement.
{"formula": "Cu3TaTe4", "space_group": "P-43m", "property": "point defect", "of": {"defect": "F on Te's site"}, "method": {"name": "r²SCAN+rVV10 supercell at one k-point, searched from several starting structures in PBEsol, corrected for its size, and set against HSE06's band edges", "program": "VASP 6.6.1, with our DFT code for the band edges and the permittivity, and pydefect 0.10.1 for the correction", "known_error": "Twenty donors' levels were 0.15 eV from measured ones on average, but the seven deeper than 0.1 eV were 0.4 off and the worst 1.4; formation energies were 0.5 eV off for Schottky and Frenkel pairs, nearly all in halides, and a like calculation of neutral oxygen vacancies was 0.8 eV off."}, "notes": ["Charges from +1 to −1 were calculated, in a supercell of 48 atoms whose images lie 10.2 Å apart. There, at one mean-value k-point, away from Γ, VASP relaxed eleven defect structures with PBEsol, and then, with r²SCAN+rVV10, the best at each charge that the defect held. A relaxation stops, often at its first step in the second functional, once it is predicted to gain under 4 meV more in the first or 8 meV in the second, and that gain is counted. One that runs out of steps may have up to 50 meV left. The size correction (after Kumagai and Oba) uses a static permittivity of 9.2.", "F₂ is taken as no richer than at 1000 K and 1 bar, and all else is at 0 K.", "Only the nearest neighbours are listed, so longer bonds may be left out.", "The remaining notes are on the crystal's structure and ground state.", "r²SCAN+rVV10 puts Cu's and Ag's filled d levels too high, so such a compound's gap is typically 0.6 to 1.1 eV too narrow, and can close."], "structure": {"cell": {"a": 5.903}, "sites": [["Cu", "3c", 0, 0.5, 0.5], ["Ta", "1b", 0.5, 0.5, 0.5], ["Te", "4e", 0.2409, 0.2409, 0.2409]], "relaxed_in": "r²SCAN+rVV10", "starting_structure": "a calculated one from the Materials Project"}, "values": {"host_band_gap_eV": 1.72, "stable_charges": [1, -1], "further_charges_may_be_stable": true, "transition_levels": [{"charges": "+1/-1", "above_valence_band_eV": 1.45, "below_conduction_band_eV": 0.27}], "formation_energy_with_fermi_level_at_valence_band_top_eV": {"+1": 1.42, "0": 2.9, "-1": 4.31}, "formation_energy_with_fermi_level_in_mid_gap_eV": 2.28, "growth_for_these_energies": {"favours_the_defect": "most", "chemical_potentials_from_elements_at_0_K_eV": {"F": -4.13, "Te": -0.53}, "in_equilibrium_with": ["elemental Cu", "solid TaF₅ from the Materials Project", "solid Ta₂Te₃ from the Materials Project"]}, "capture_of_a_carrier": {"charge_before": -1, "captures": "hole", "zero_phonon_line_eV": 1.42, "relaxation_energy_eV": 0.04, "mean_phonon_energy_meV": null, "huang_rhys_factor": null, "classical_barrier_to_nonradiative_capture_eV": null, "emission_peak_if_radiative_eV": 1.38, "emission_width_at_300_K_eV": 0.1}}, "ground_state": {"method": "r²SCAN+rVV10", "program": "our DFT code", "energy_above_hull_meV_per_atom": 0, "magnetic_order": "none"}, "notes_on_the_results": {"notes": ["Aligned by the mean electrostatic potential, HSE06's valence-band top lies 0.35 eV below r²SCAN+rVV10's, and its conduction-band bottom 0.12 eV above r²SCAN+rVV10's, whose gap is 1.25 eV with the supercell's settings. These values leave out spin–orbit coupling, which narrows the ground state's gap by 0.09 eV. Unless it is said below, a deep level stays put while those edges move, so its depth changes by that edge's shift.", "The level (+1/−1) takes more than one electron at once, but there the charge 0 lies 0.03 eV higher, so near that a negative U isn't shown.", "At a charge of +1, it has 1 Ta at 1.89 Å, where Te had 3 Cu at 2.59 Å and 1 Ta at 2.65 Å (of which 3 Cu are now 2.86 to 2.90 Å away), and lies 0.8 Å off the site. At a charge of −1, it has 1 Ta at 1.95 Å and 2 Cu at 2.59 to 2.64 Å, where Te had 3 Cu at 2.59 Å and 1 Ta at 2.65 Å (of which 1 Cu is now 3.11 Å away), and lies 1.1 Å off the site.", "At a charge of −1 the defect can capture a hole from the valence-band top, which frees 1.42 eV. The atoms then move, by 7.5 amu^½ Å in mass-weighted distance, and give 0.04 eV to phonons, so the emission peaks at 1.38 eV. They relax too little within the cell for the phonons' energy to be told from noise, but by a classical estimate the band is 0.10 eV wide at half its height at 300 K. As it came, that energy is 27 meV, for a Huang–Rhys factor of 1.4, which is only for information. The two states' parabolas cross 12.9 eV up, which is the classical barrier to capture without light. Any error in HSE06's gap passes into these energies. This capture is at the level (0/−1), 1.42 eV above the valence-band top and 0.30 eV below the conduction-band bottom. That isn't among the levels above, since the state at a charge of 0 misses being stable by 0.03 eV where it comes nearest. In that state, with one unpaired electron and 52% of the atoms' spin on one Ta, it has 1 Ta at 1.89 Å, where Te had 3 Cu at 2.59 Å and 1 Ta at 2.65 Å (of which 3 Cu are now 2.89 to 2.99 Å away), and lies 0.8 Å off the site. With so little relaxation the barrier can't be told from noise either. In our tests in GaN, this method's emission peaks were 0.15 to 0.9 eV too low."]}, "run_times": {"this_property": ["Our DFT code, r²SCAN single point, 2 runs (8 atoms): 6 s (54 k-points) and 14 s (256 k-points) on 4 vCPUs.", "Our DFT code, r²SCAN single point with band energies, 3 runs (8 atoms): from 7 s (5×5×5 k-mesh, bands at 4 k-points) to 19 s (54 k-points, bands at 29 k-points) on 4 vCPUs, summing to 38 s.", "Our DFT code, HSE06 single point with band energies (8 atoms, 5×5×5 k-mesh, bands at 6 k-points): 1.9 min on 16 vCPUs (Intel Xeon).", "Our DFT code, r²SCAN DFPT Γ-point phonons, permittivity and Born charges with their ground state (8 atoms, 5×5×5 k-mesh, further k-points of its own for the field's response): 22 s on 16 vCPUs (AMD EPYC).", "pydefect, finite-size charge corrections, 12 runs: 2 to 3 s each on 4 vCPUs (Intel Xeon), summing to 27 s.", "Its runs, timed or not, include those on the perfect crystal, and any on an element, but not those behind its hull of competing phases."]}}